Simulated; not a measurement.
{"formula": "BN", "space_group": "P6_3mc", "property": "point defect", "of": {"defect": "N on B's site"}, "method": {"name": "r²SCAN supercell at one k-point, searched from several starting structures in PBEsol, corrected for its size, and set against HSE06's band edges", "program": "VASP 6.6.1, with our DFT code for the band edges and the permittivity, and pydefect 0.10.1 for the correction"}, "notes": ["Charges from +2 to −2 were calculated, in a supercell of 128 atoms whose images lie 9.8 Å apart. There, at one mean-value k-point, away from Γ, VASP relaxed 19 defect structures with PBEsol, and then, with r²SCAN, the best at each charge that the defect held. A relaxation stops, often at its first step in the second functional, once it is predicted to gain under 4 meV more in the first or 8 meV in the second, and that gain is counted. One that runs out of steps may have up to 50 meV left. The size correction (after Kumagai and Oba) uses a static permittivity of 6.7 to 7.2 by axis.", "N₂ is taken as no richer than at 1000 K and 1 bar, and all else is at 0 K.", "The remaining notes are on the crystal's structure and ground state.", "The gap in r²SCAN is typically 20 to 30% too narrow, by our tests."], "caution": "Some of these results are doubtful; see the notes after them.", "values": {"host_band_gap_eV": 6.53, "stable_charges": [2, 1, 0, -1, -2], "transition_levels": [{"charges": "+2/+1", "above_valence_band_eV": 1.31, "below_conduction_band_eV": 5.22}, {"charges": "+1/0", "above_valence_band_eV": 2.75, "below_conduction_band_eV": 3.78}, {"charges": "0/-1", "above_valence_band_eV": 4.53, "below_conduction_band_eV": 2.0}, {"charges": "-1/-2", "above_valence_band_eV": 5.1, "below_conduction_band_eV": 1.43}], "formation_energy_with_fermi_level_at_valence_band_top_eV": {"+2": 5.01, "+1": 6.33, "0": 9.08, "-1": 13.61, "-2": 18.71}, "formation_energy_with_fermi_level_in_mid_gap_eV": 9.08, "growth_for_these_energies": {"favours_the_defect": "most", "chemical_potentials_from_elements_at_0_K_eV": {"N": -1.03, "B": -1.57}, "in_equilibrium_with": ["N₂ gas at 1000 K and 1 bar"]}, "opposite_growth": {"chemical_potentials_from_elements_at_0_K_eV": {"N": -2.6, "B": 0.0}, "in_equilibrium_with": ["elemental B"], "adds_to_formation_energy_eV": 3.15}, "unpaired_electrons": {"+2": 0, "+1": 1, "0": 0, "-1": 1, "-2": 0}, "capture_of_a_carrier": {"charge_before": 1, "captures": "electron", "zero_phonon_line_eV": 3.78, "relaxation_energy_eV": 0.86, "mean_phonon_energy_meV": 122, "huang_rhys_factor": 7.1, "classical_barrier_to_nonradiative_capture_eV": 2.46, "emission_peak_if_radiative_eV": 2.92, "emission_width_at_300_K_eV": 0.77}}, "structure": {"cell": {"a": 2.544, "c": 4.208}, "sites": [["B", "2b", "1/3", "2/3", 0], ["N", "2b", "1/3", "2/3", 0.3746]], "relaxed_in": "r²SCAN", "starting_structure": "a calculated one from the Materials Project"}, "ground_state": {"method": "r²SCAN", "program": "our DFT code", "energy_above_hull_meV_per_atom": 78, "magnetic_order": "none"}, "notes_on_the_results": {"notes": ["Aligned by the mean electrostatic potential, HSE06's valence-band top lies 0.69 eV below r²SCAN's, and its conduction-band bottom 0.12 eV above r²SCAN's, whose gap is 5.72 eV with the supercell's settings. Unless it is said below, a deep level stays put while those edges move, so its depth changes by that edge's shift.", "At a charge of +2, it has 4 N at 1.50 to 1.54 Å, where B had 4 N at 1.56 Å. At a charge of +1, with one unpaired electron and 79% of the atoms' spin on two N, it has 3 N at 1.46 Å, where B had 4 N at 1.56 Å (of which 1 N is now 2.04 Å away). At a charge of 0, it has 3 N at 1.44 Å, where B had 4 N at 1.56 Å (of which 1 N is now 2.28 Å away), and lies 0.4 Å off the site. At a charge of −1, with one unpaired electron and 77% of the atoms' spin on two N, it has 2 N at 1.43 to 1.46 Å, where B had 4 N at 1.56 Å (of which 2 N are now 1.91 to 2.37 Å away), and lies 0.6 Å off the site. At a charge of −2, it has 2 N at 1.47 to 1.52 Å, where B had 4 N at 1.56 Å (of which 2 N are now 2.07 to 2.35 Å away), and lies 0.5 Å off the site.", "At a charge of +1 the defect can capture an electron from the conduction-band bottom, which frees 3.78 eV. The atoms then move, by 0.9 amu^½ Å in mass-weighted distance, and give 0.86 eV to phonons, so the emission peaks at 2.92 eV. Of that relaxation, 0.17 eV is the correction for the cell's size, mostly for the ions' polarisation beyond it. The motion and its forces are only those within the cell. By the forces that set off that motion, the phonons' mean energy is 122 meV, and so the Huang–Rhys factor is 7.1. That makes the band 0.76 eV wide at half its height in the cold, and 0.77 eV at 300 K. The two states' parabolas cross 2.5 eV up, which is the classical barrier to capture without light. Any error in HSE06's gap passes into these energies. Stiff modes rule the phonons' mean energy, so the Huang–Rhys factor is a lower bound. In our tests in GaN, this method's emission peaks were 0.15 to 0.9 eV too low.", "Only the nearest neighbours are listed, so longer bonds may be left out. HSE06 often makes so wide a gap too narrow, by a few tenths of an eV or, in the widest, by over 2 eV, so levels may lie further from one edge or both than is given, and one just inside the true gap may be missed. The edges' error also passes into the formation energies of charged states, and of those with a shallow or localised carrier.", "The remaining notes are on the crystal's structure and ground state.", "The crystal lies 78 meV per atom above another structure of this formula, a measured one (COD 9008997) in space group P6_3/mmc, whose strongest bonds, judged by their lengths, form layers."], "on_the_method": {"known_error": "This sort of defect wasn't checked systematically, but donors' levels deeper than 0.1 eV were 0.4 eV from measured ones on average, and anion vacancies' 0.6 eV; formation energies were 0.5 eV off for Schottky and Frenkel pairs, nearly all in halides, and a like calculation of neutral oxygen vacancies was 0.8 eV off."}}, "run_times": {"this_property": ["Our DFT code, r²SCAN single point (4 atoms, 486 k-points): 4 s on 4 vCPUs (AMD EPYC).", "Our DFT code, HSE06 single point with band energies, 2 runs (4 atoms, 320 k-points, bands at 1 k-point): 5 to 6 s each on 16 vCPUs (AMD EPYC).", "Our DFT code, r²SCAN single point with band energies (4 atoms, 1,008 k-points, bands at 4 k-points): 5 s on 4 vCPUs (AMD EPYC).", "Our DFT code, r²SCAN DFPT Γ-point phonons, permittivity and Born charges with their ground state (4 atoms, 486 k-points, further k-points of its own for the field's response): 9 s on 4 vCPUs (AMD EPYC).", "pydefect, finite-size charge corrections, 19 runs: 2 to 4 s each on 4 vCPUs (AMD EPYC), summing to 46 s.", "Its runs, timed or not, include those on the perfect crystal, and any on an element, but not those behind its hull of competing phases."]}}